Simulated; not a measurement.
{"formula": "Tl2V3Br8", "space_group": "C2/m", "property": "refractive index and optical absorption", "method": {"name": "r²SCAN+U+rVV10 by independent particles, moved to HSE06's gap, without excitons, local fields, phonons or spin–orbit coupling", "program": "dft", "known_error": "We have no test on magnets, and in our tests on 54 other crystals with direct gaps over 1.2 eV, it missed the refractive index measured below the gap by 3% on average."}, "notes": ["In a magnet one shift for all transitions is crude, and those within an ion's own shell, which colour many such crystals, are missing. Its magnetic order, with its orbitals, has less symmetry than the given structure, and so adds to any difference between polarisations. Domains, or warmth, would average that part out. If p, d or f levels of Tl form a band edge, spin–orbit coupling mixes them, which can brighten a weak or forbidden transition, though not one that parity forbids, and can shrink the spread between polarisations.", "Spin–orbit coupling, which is left out, narrows the band gap by an estimated 0.15 eV, and may move the onsets by as much.", "The onsets share the error of HSE06's gap. In our tests on 44 magnetic insulators of 3d metals, HSE06 missed the measured gap, mostly an edge of absorption, by 0.7 eV on average, and was usually too wide.", "Coordinates of k are in the reciprocal axes of the conventional cell.", "The remaining notes are on the crystal's structure and ground state.", "In our tests on five chlorides and bromides, the gap in r²SCAN with a U was up to 1.5 eV too narrow.", "With spin–orbit coupling a gap in r²SCAN+U+rVV10 is usually too narrow, so it needn't be nearer the real one than the gap without.", "r²SCAN+U+rVV10 can choose the wrong magnetic order, or give one to a crystal that really has none."], "caution": "The crystal's structure or ground state is in some doubt; see the notes after the results.", "values": {"refractive_index_at_long_wavelengths": 1.97, "electronic_permittivity": 3.89, "refractive_index_at_589_nm": 2.03, "refractive_index_at_589_nm_by_polarisation": {"along b": 2.0, "along c": 2.01, "perpendicular to the bc plane": 2.08}, "birefringence_at_long_wavelengths": 0.064, "birefringence_at_589_nm": 0.075, "abbe_number": 23, "onset_of_direct_absorption_at_1_per_μm_eV": 3.66, "onset_above_band_gap_eV": 0.27, "onset_of_direct_absorption_at_10_per_μm_eV": 5.05, "direct_absorption_at_589_nm_per_μm": 0, "efficiency_of_an_ideal_solar_cell_0.5_μm_thick_by_direct_absorption_percent": 0.8}, "structure": {"cell": {"a": 15.881, "b": 7.701, "c": 6.784, "beta": 106.47}, "sites": [["Tl", "4i", 0.2604, 0, 0.8337], ["V", "2a", 0, 0, 0], ["V", "4h", 0, 0.2538, 0.5], ["Br", "4i", 0.0971, 0, 0.3935], ["Br", "4i", 0.3954, 0, 0.5613], ["Br", "8j", 0.0946, 0.2412, 0.8898]], "relaxed_in": "r²SCAN+U+rVV10 (U = 1 eV on V)", "starting_structure": "a calculated one from the Alexandria database"}, "ground_state": {"method": "r²SCAN+U+rVV10", "program": "dft", "energy_above_hull_meV_per_atom": 58, "magnetic_order": "ferrimagnetic", "kind_of_order_is_decided_in_this_method": false}, "notes_on_the_results": {"notes": ["Every transition is moved up by 0.84 eV, which makes the least direct gap 3.39 eV, as in HSE06. That is also its band gap.", "The transition across r²SCAN+U+rVV10's least direct gap, at the zone-boundary point k = (0.5, 0.5, −0.5), is forbidden or nearly so: its Kane energy 2|p|²/m is under 0.01 eV. The first transition at that point whose mean Kane energy is 1 eV or more lies 2.47 eV higher.", "Some polarisation reaches 1 per μm at 3.59 eV, and at 3.74 eV all of them do, a spread of 0.15 eV. The first polarisation lies at 51° from c and the last along b, 90° apart.", "Up to 10 eV, the mean ε₂, smoothed by 0.1 eV, has a peak of 6.3 at 6.9 eV.", "The remaining notes are on the crystal's structure and ground state.", "The magnetic order is undecided, since the lowest states are too close to rank with confidence.", "The gap depends on the order: in r²SCAN+U+rVV10 and on the same k-points, another state, with opposed spins and no net moment, has a gap that is 0.08 eV narrower.", "In its magnetic order, a distortion shifts atoms by up to 0.01 Å, which is averaged out in the structure that is given."]}, "run_times": {"this_property": ["HSE06 single point with band energies (13 atoms, 24 k-points, bands at 7 k-points, spin-polarised): 2.8 min on 16 vCPUs (Intel Xeon).", "r²SCAN+U+rVV10 single point with independent-particle optics (13 atoms, 120 k-points, 60-point k-mesh for the optics, 147 bands, k·p interpolation between the k-points, spin-polarised): 2.1 min on 16 vCPUs (Intel Xeon).", "r²SCAN+U+rVV10 single point with independent-particle optics (13 atoms, 120 k-points, 1 k-point for the optics, 45 empty bands, spin-polarised): 2.0 min on 16 vCPUs (Intel Xeon).", "Together these used 1.8 vCPU-hours."]}}